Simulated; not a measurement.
{"formula": "C5H8AgBrN2", "space_group": "C2/m", "property": "Bader charges", "method": {"name": "r²SCAN+rVV10, with Bader's analysis of the density", "program": "our DFT code", "known_error": "In our tests on over 100 crystals, our DFT code's and VASP's mean charges of an element differed by 0.01 e in the median, and by about 0.3 e at most, in perchlorates, where our DFT code's match a calculation with all the electrons."}, "notes": ["Sites are numbered by element in the order of the structure's list, and are given only where an element's atoms differ by 0.05 e or more.", "A Bader charge is not an oxidation state: in a salt it's usually smaller, and in an alloy it also counts how the atoms share the space.", "Our own script averages the atoms' charges, and gives any maximum of the density on a bond between two like atoms of a non-metal or metalloid to those atoms.", "The remaining notes are on the crystal's structure and ground state.", "r²SCAN+rVV10 puts Cu's and Ag's filled d levels too high, so such a compound's gap is typically 0.6 to 1.1 eV too narrow, and can close."], "values": {"mean_charges_e": {"Ag": 0.36, "C": 0.45, "N": -1.34, "H": 0.08, "Br": -0.59}, "charges_of_unlike_sites_e": {"C1": 0.31, "C2": 0.86, "C3": 0.29, "C4": 0.39, "C5": 0.4, "H1": 0.04, "H2": 0.07, "H3": 0.12, "H4": 0.13, "H5": 0.08, "H6": 0.07}, "mean_basin_volumes_Å3": {"Ag": 24.2, "C": 9.6, "N": 10.5, "H": 6.5, "Br": 38.4}}, "structure": {"cell": {"a": 15.533, "b": 6.142, "c": 8.185, "beta": 109.84}, "sites": [["Ag", "2a", 0, 0, 0], ["Ag", "2b", 0, 0.5, 0], ["C", "4i", 0.1022, 0, 0.6791], ["C", "4i", 0.1329, 0, -0.0033], ["C", "4i", 0.2117, 0, 0.3149], ["C", "4i", 0.2566, 0, 0.9122], ["C", "4i", 0.2871, 0, 0.0885], ["N", "4i", 0.1625, 0, 0.8593], ["N", "4i", 0.2105, 0, 0.1368], ["H", "4i", 0.1438, 0, 0.5957], ["H", "4i", 0.2825, 0, 0.4024], ["H", "4i", 0.2936, 0, 0.8219], ["H", "4i", 0.3557, 0, 0.1817], ["H", "8j", 0.0591, 0.1452, 0.6529], ["H", "8j", 0.1765, 0.1448, 0.3377], ["Br", "4i", 0.4436, 0, 0.6776]], "relaxed_in": "r²SCAN+rVV10", "starting_structure": "a measured one from the Crystallography Open Database"}, "ground_state": {"method": "r²SCAN+rVV10", "program": "our DFT code", "energy_above_hull_meV_per_atom": 223, "magnetic_order": "none"}, "notes_on_the_results": {"notes": ["The remaining notes are on the crystal's structure and ground state.", "Its volume ends 6% smaller than in the measured structure from which it began. The calculation leaves out thermal and zero-point expansion."]}, "run_times": {"this_property": ["Our DFT code, r²SCAN+rVV10 single point with Bader charges (34 atoms, 96 k-points): 22 s on 16 vCPUs (AMD EPYC)."]}}